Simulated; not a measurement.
{"formula": "InVF4", "space_group": "C2/c", "property": "electronic permittivity and Born charges", "method": {"name": "HSE06 perturbation theory, with the ions held, on the structure from r²SCAN+U (U = 1 eV on V), in its magnetic order", "program": "dft", "known_error": "In our tests of HSE06 on 15 magnetic insulators, beside four in which it gave no value or didn't finish, the electronic permittivity was typically 6% from the measured one, and no crystal's mean error was much over 10%, except in two compounds of Eu, whose values were 20 and 51% too high."}, "notes": ["The indices and the reflectance, at normal incidence, hold well below the gap and above the vibrations, and the polarisability is by Clausius and Mossotti's relation. A single permittivity is a mean over directions, and the single index and the reflectance follow from the mean electronic permittivity. The principal indices are listed lowest first, and the birefringence is their spread.", "Tensors have x along a and y in the plane of a and b, and a Born tensor is that of the atom at its site's listed position, with a row for each direction of the field. An element's sites are numbered in the structure's order.", "The structure's stability wasn't tested in HSE06.", "The remaining notes are on the crystal's structure and ground state.", "In our tests on five chlorides and bromides, the gap in r²SCAN with a U was up to 1.5 eV too narrow. We have tested no fluoride, whose gap may be several eV too narrow.", "r²SCAN+U can choose the wrong magnetic order, or give one to a crystal that really has none."], "caution": "Some of these results are doubtful; see the notes after them.", "values": {"electronic_permittivity": 3.44, "refractive_index": 1.85, "principal_refractive_indices": [1.782, 1.845, 1.933], "birefringence": 0.152, "reflectance_below_the_gap": 0.09, "electronic_polarisability_Å3_per_formula_unit": 9.49, "electronic_permittivity_tensor": [[3.22, 0, -0.16], [0, 3.4, 0], [-0.16, 0, 3.69]], "born_charges_e": [{"site": "In", "mean": 1.97, "tensor": [[1.99, 0, -0.09], [0, 2.3, 0], [-0.09, 0, 1.62]]}, {"site": "V", "mean": 3.77, "tensor": [[4.23, -0.24, 0.2], [-0.29, 3.46, 0.5], [0.15, 0.17, 3.62]]}, {"site": "F1", "mean": -1.55, "tensor": [[-2.1, 0.53, -0.11], [0.59, -1.55, 0.36], [-0.09, 0.46, -1.01]]}, {"site": "F2", "mean": -1.31, "tensor": [[-1.0, 0.2, 0.05], [0.2, -1.33, -0.75], [0.06, -0.71, -1.62]]}]}, "structure": {"cell": {"a": 13.287, "b": 5.118, "c": 5.466, "beta": 107.52}, "sites": [["In", "4e", 0, 0.2329, 0.25], ["V", "4c", 0.25, 0.25, 0], ["F", "8f", 0.1106, 0.3847, 0.9284], ["F", "8f", 0.2089, 0.0555, 0.6817]], "relaxed_in": "r²SCAN+U (U = 1 eV on V)", "starting_structure": "a calculated one from the Alexandria database"}, "ground_state": {"method": "r²SCAN+U", "program": "dft", "energy_above_hull_meV_per_atom": 0, "magnetic_order": "antiferromagnetic"}, "notes_on_the_results": {"notes": ["Where the gap without exact exchange is narrow or closed, as it is here, HSE06's electronic permittivity can be far off."]}, "run_times": {"this_property": ["HSE06 single point (12 atoms, 48 k-points, spin-polarised): 15 min on 16 vCPUs (AMD EPYC).", "HSE06 DFPT permittivity and Born charges with their ground state (12 atoms, 48 k-points, further k-points of its own for the field's response, spin-polarised): 5.7 min on 32 vCPUs (AMD EPYC).", "Together these used 7.1 vCPU-hours."]}}